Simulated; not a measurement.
{"series": "dissociative adsorption, as the face changes (reaction: GeH₄(g) → GeH₃* + H*; crystal: 4H-SiC; cover of the other sites: H; site: an atom of a step's edge and the lower terrace's nearest)", "what_changes": "the face", "about": "These values are gathered from the members' own records, and the series may have further members that aren't given here. A pair of members is compared in the methods that have both. The methods disagree on it if two put it in opposite orders, each by more than any stated margin, and it's otherwise too close to tell if one is within that margin. Signs are counted likewise. A percentage is null where the mean size is within the margin. Agreement between methods doesn't show that they're right.", "quantities": [{"quantity": "the adsorption energy, in eV", "methods_and_checks": ["Plane-wave PAW DFT on slabs in the DFT code, with no zero-point terms. A learned potential proposed the structures, r²SCAN+rVV10 converged them, and any other method is a single point on those. This sort of step missed our check against measurements. Against 3 measured activation energies of hydrides' and HCl's sticking on Si(001) and Ge(001), with zero-point terms added and the lowest of our mechanisms for each, r²SCAN+rVV10 was off by 0.33 eV on average (98% of their mean size), and too low in each. On the same structures the error was 0.26 eV (77%) in HSE06-D3(BJ), 0.21 eV (62%) in rev-vdW-DF2, 0.19 eV (57%) in RPBE. An apparent activation energy of sticking is only a rough measure of the saddle's energy from the gas. RPBE has no dispersion term, so can put a state that dispersion binds, as it does a large adsorbed molecule, far too high. The methods' agreement is therefore also counted without it."], "members": [{"member": "(000-1) with bilayer steps, at an atom of a step's edge and the lower terrace's nearest (bare Si and bare C)", "note": "Its reaction energy is for the product in which GeH₃ goes to the Si atom and H to the C atom, and its other values are for a path on which GeH₃ goes to the C atom and H to the Si atom.", "r²SCAN+rVV10": -0.24, "HSE06-D3(BJ)": -0.38, "rev-vdW-DF2": -0.24, "RPBE": 0.12}, {"member": "(0001) with bilayer steps, at an atom of a step's edge and the lower terrace's nearest (bare C and bare Si)", "note": "Its own record lists a doubt. Its reaction energy is for the product in which GeH₃ goes to the Si atom and H to the C atom, and its other values are for a path on which GeH₃ goes to the C atom and H to the Si atom.", "r²SCAN+rVV10": -0.22, "HSE06-D3(BJ)": -0.34, "rev-vdW-DF2": -0.23, "RPBE": 0.14}], "agreement": {"margin": 0.03, "all methods but RPBE": {"on_each_member's_sign": {"agree": 2, "disagree": 0}, "on_each_pair's_order": {"agree": 0, "disagree": 0, "too_close_to_tell": 1}}, "all methods": {"on_each_member's_sign": {"agree": 0, "disagree": 2}, "on_each_pair's_order": {"agree": 0, "disagree": 0, "too_close_to_tell": 1}}, "HSE06-D3(BJ) against r²SCAN+rVV10": {"on_each_member's_sign": {"agree": 2, "disagree": 0}, "on_each_pair's_order": {"agree": 0, "disagree": 0, "too_close_to_tell": 1}, "mean_difference": -0.13, "mean_absolute_difference_as_percent_of_the_mean_size": 56.5, "mean_absolute_difference_in_changes_between_members_as_percent_of_their_mean_size": null}, "rev-vdW-DF2 against r²SCAN+rVV10": {"on_each_member's_sign": {"agree": 2, "disagree": 0}, "on_each_pair's_order": {"agree": 0, "disagree": 0, "too_close_to_tell": 1}, "mean_difference": -0.005, "mean_absolute_difference_as_percent_of_the_mean_size": 2.2, "mean_absolute_difference_in_changes_between_members_as_percent_of_their_mean_size": null}, "RPBE against r²SCAN+rVV10": {"on_each_member's_sign": {"agree": 0, "disagree": 2}, "on_each_pair's_order": {"agree": 0, "disagree": 0, "too_close_to_tell": 1}, "mean_difference": 0.36, "mean_absolute_difference_as_percent_of_the_mean_size": 156.5, "mean_absolute_difference_in_changes_between_members_as_percent_of_their_mean_size": null}}}, {"quantity": "the reaction energy, in eV", "methods_and_checks": ["Plane-wave PAW DFT on slabs in the DFT code, with no zero-point terms. A learned potential proposed the structures, r²SCAN+rVV10 converged them, and any other method is a single point on those. This sort of step missed our check against measurements. Against 3 measured activation energies of hydrides' and HCl's sticking on Si(001) and Ge(001), with zero-point terms added and the lowest of our mechanisms for each, r²SCAN+rVV10 was off by 0.33 eV on average (98% of their mean size), and too low in each. On the same structures the error was 0.26 eV (77%) in HSE06-D3(BJ), 0.21 eV (62%) in rev-vdW-DF2, 0.19 eV (57%) in RPBE. An apparent activation energy of sticking is only a rough measure of the saddle's energy from the gas. RPBE has no dispersion term, so can put a state that dispersion binds, as it does a large adsorbed molecule, far too high. The methods' agreement is therefore also counted without it."], "members": [{"member": "(000-1) with bilayer steps, at an atom of a step's edge and the lower terrace's nearest (bare Si and bare C)", "note": "Its reaction energy is for the product in which GeH₃ goes to the Si atom and H to the C atom, and its other values are for a path on which GeH₃ goes to the C atom and H to the Si atom.", "r²SCAN+rVV10": -3.56, "HSE06-D3(BJ)": -3.95, "rev-vdW-DF2": -3.51, "RPBE": -2.89}, {"member": "(0001) with bilayer steps, at an atom of a step's edge and the lower terrace's nearest (bare C and bare Si)", "note": "Its own record lists a doubt. Its reaction energy is for the product in which GeH₃ goes to the Si atom and H to the C atom, and its other values are for a path on which GeH₃ goes to the C atom and H to the Si atom.", "r²SCAN+rVV10": -3.38, "HSE06-D3(BJ)": -3.83, "rev-vdW-DF2": -3.36, "RPBE": -2.57}], "agreement": {"margin": 0.03, "all methods but RPBE": {"on_each_member's_sign": {"agree": 2, "disagree": 0}, "on_each_pair's_order": {"agree": 1, "disagree": 0}}, "all methods": {"on_each_member's_sign": {"agree": 2, "disagree": 0}, "on_each_pair's_order": {"agree": 1, "disagree": 0}}, "HSE06-D3(BJ) against r²SCAN+rVV10": {"on_each_member's_sign": {"agree": 2, "disagree": 0}, "on_each_pair's_order": {"agree": 1, "disagree": 0}, "mean_difference": -0.42, "mean_absolute_difference_as_percent_of_the_mean_size": 12.1, "mean_absolute_difference_in_changes_between_members_as_percent_of_their_mean_size": 33.3}, "rev-vdW-DF2 against r²SCAN+rVV10": {"on_each_member's_sign": {"agree": 2, "disagree": 0}, "on_each_pair's_order": {"agree": 1, "disagree": 0}, "mean_difference": 0.035, "mean_absolute_difference_as_percent_of_the_mean_size": 1.0, "mean_absolute_difference_in_changes_between_members_as_percent_of_their_mean_size": 16.7}, "RPBE against r²SCAN+rVV10": {"on_each_member's_sign": {"agree": 2, "disagree": 0}, "on_each_pair's_order": {"agree": 1, "disagree": 0}, "mean_difference": 0.74, "mean_absolute_difference_as_percent_of_the_mean_size": 21.3, "mean_absolute_difference_in_changes_between_members_as_percent_of_their_mean_size": 77.8}}}]}